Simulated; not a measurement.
{"formula": "Ti3NiRu2", "space_group": "P4/mmm", "property": "magnetic moments under pressure", "method": {"name": "r²SCAN, from cells of slightly less and more volume with the shape and atoms relaxed, at 0 K", "program": "dft", "known_error": "In our tests of r²SCAN on three strongly magnetic metals, the net moment's fall with pressure was within 12% of the measured one in two of them, but three times too small in YFe₂, and in 29 crystals whose d ln m/d ln V was 1 or more, another meta-GGA found no magnetic order in half, and typically differed by a factor of two in the rest."}, "notes": ["The remaining notes are on the crystal's structure and ground state.", "r²SCAN can give a metal moments that are too large, or that the real one lacks, and can choose the wrong order."], "values": {"log_moment_slope_with_log_volume": 1.79, "hydrostatic_bulk_modulus_GPa": 204}, "structure": {"cell": {"a": 3.067, "c": 8.996}, "sites": [["Ti", "1a", 0, 0, 0], ["Ti", "2g", 0, 0, 0.3383], ["Ni", "1d", 0.5, 0.5, 0.5], ["Ru", "2h", 0.5, 0.5, 0.1711]], "relaxed_in": "r²SCAN", "starting_structure": "a calculated one from the Alexandria database"}, "ground_state": {"method": "r²SCAN", "program": "dft", "energy_above_hull_meV_per_atom": 28, "magnetic_order": "antiferromagnetic"}, "notes_on_the_results": {"notes": ["With 2% less and more volume (steps of 0.02 in ln V), and the shape and atoms relaxed, in the same magnetic order, the pressure changes by +4.26 and −3.92 GPa, which is a bulk modulus of 204 GPa. Each 1% of volume changes a by 0.31% and c by 0.38%.", "The integral of the spin density's size, which is 0.20 μB per atom, changes by −3.73% when squeezed and by +3.44% when stretched, so d ln m/d ln V is 1.79."]}, "run_times": {"this_property": ["r²SCAN relaxation in a fixed cell, 5 runs (12 atoms, 512 k-points, spin-polarised): from 13 s (1 step) to 44 s (2 steps) on 16 vCPUs, summing to 2.3 min."]}}